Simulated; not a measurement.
{"formula": "K2RhF8", "space_group": "C2/m", "property": "relaxed structure and formation energy", "method": {"name": "r²SCAN", "program": "dft", "known_error": "On oxides and halides in our tests, it missed measured formation enthalpies by 0.07 eV per atom and volumes by 1% on average. Its competing phases and elements may have used any of our builds. Put on one zero, their energies agreed within 0.13 meV per atom in nine of ten, but about one magnetic run in fifty ended in another state."}, "notes": ["DFT took every step of the relaxation. No distortion of lower symmetry was looked for, except any that an order of spins or orbitals brings, so the crystal may be unstable against one.", "The hull is built from a list of measured and predicted phases of these elements, in the same method. Most of those were relaxed by a learned potential and then loosely by DFT, which in a few left the potential's cell as it was.", "In our tests the cohesive energies of 22 transition metals missed by 0.4 eV per atom on average, and a compound carries its elements' errors in proportion.", "A label such as F1 counts that element's sites, in the structure's order.", "The formation energy is relative to bcc K, fcc Rh and F₂ molecules.", "Our list of phases has no other structure of this formula, so none was compared.", "Its gap is called direct or indirect in the zone of the magnetic cell, which is twice as large as the crystal's primitive cell and folds its bands.", "The calculation leaves out spin–orbit coupling, which is strong on Rh, and can change or remove the moments, and with them the order and any gap.", "r²SCAN can choose the wrong magnetic order, or give one to a crystal that really has none."], "caution": "Some of these results are doubtful; see the notes after them.", "structure": {"cell": {"a": 10.997, "b": 7.95, "c": 4.905, "beta": 114.46}, "sites": [["K", "4i", 0.3309, 0, 0.693], ["Rh", "2a", 0, 0, 0], ["F", "4i", 0.1022, 0, 0.7852], ["F", "4i", 0.4291, 0, 0.2936], ["F", "8j", 0.114, 0.1657, 0.2529]], "relaxed_in": "r²SCAN", "before_relaxation": {"source": "a calculated one from the Alexandria database", "space_group": "C2/m", "cell": {"a": 11.149, "b": 8.118, "c": 5.01, "beta": 113.98}, "sites": [["K", "4i", 0.3304, 0, 0.6921], ["Rh", "2a", 0, 0, 0], ["F", "4i", 0.1042, 0, 0.7833], ["F", "4i", 0.4297, 0, 0.2948], ["F", "8j", 0.1131, 0.1654, 0.2496]]}}, "values": {"formation_energy_eV_per_atom": -2.029, "energy_above_hull_meV_per_atom": 31, "cohesive_energy_eV_per_atom": 3.32, "band_gap_eV": 0.51, "gap_is_direct": true, "least_direct_gap_eV": 0.51, "density_g_per_cm3": 2.83, "volume_Å3_per_atom": 17.74, "magnetic_order": "antiferromagnetic", "kind_of_order_is_decided_in_this_method": false, "net_moment_μB_per_formula_unit": 0.0, "dimensions_of_bonding": 3, "is_polar": false, "nearest_neighbours_Å": {"Rh–F": 1.83, "F–F": 1.98, "K–F": 2.6}, "neighbours": {"K": "8 F at 2.60 to 2.80 Å", "Rh": "6 F (2 at 1.83 and 4 at 1.89 Å) [RhF₆ octahedron]", "F1": "1 Rh at 1.83 Å and 1 K at 2.73 Å", "F2": "1 F at 1.98 Å and 3 K (1 at 2.60, 1 at 2.61 and 1 at 2.69 Å)", "F3": "1 Rh at 1.89 Å and 2 K at 2.71 and 2.80 Å"}, "shortest_distances_of_other_pairs_Å": {"K–K": 3.69, "K–Rh": 3.81}, "lowest_mixture_of_other_formulas": [{"formula": "KRhF6", "space_group": "R-3", "share_of_atoms": 0.727, "formation_energy_eV_per_atom": -2.065, "structure_is_from": "the Materials Project"}, {"formula": "KF2", "space_group": "I4/mmm", "share_of_atoms": 0.273, "formation_energy_eV_per_atom": -2.048, "structure_is_from": "our own calculations"}], "energy_above_that_mixture_meV_per_atom": 31}, "notes_on_the_results": {"notes": ["Started from a learned potential's guess instead, DFT relaxes the crystal into another form, which isn't clearly lower.", "The magnetic order is undecided, since the lowest states are too close to rank with confidence.", "Without a U, the gap in r²SCAN of a compound with moments on an open d shell can be several times too narrow."]}, "run_times": {"relaxation_and_ground_state": ["The learned potential PET-MAD, first guess at the structure, which DFT may not use (11 atoms): 15 s on 4 vCPUs (Intel Xeon).", "r²SCAN single point, 13 runs (11 atoms): from 6 s (72 k-points, light settings) to 19 s (80 k-points, spin-polarised, light settings) on 4 vCPUs, summing to 3.1 min.", "r²SCAN single point, 17 runs (spin-polarised): from 7 s (22 atoms, 36 k-points, light settings) to 56 s (22 atoms, 112 k-points) on 16 vCPUs (Intel Xeon), summing to 5.3 min.", "r²SCAN relaxation, 6 runs (spin-polarised): from 9 s (11 atoms, 45 k-points, 5 steps) to 27 s (11 atoms, 120 k-points, 8 steps) on 16 vCPUs, summing to 99 s.", "r²SCAN single point, 23 runs (spin-polarised): from 17 s (22 atoms, 16 k-points, light settings) to 7.2 min (22 atoms, 128 k-points) on 4 vCPUs (Intel Xeon), summing to 23 min.", "r²SCAN single point with band energies, 2 runs (22 atoms, 112 k-points, spin-polarised): 53 s (bands at 59 k-points) and 70 s (bands at 215 k-points) on 16 vCPUs (Intel Xeon).", "Together these used 4.2 vCPU-hours."]}}